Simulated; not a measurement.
{"material": "amorphous SiO₂/largely crystalline HfO₂ with an oxide layer of Tm, at 3.6×10¹⁴ cations/cm²", "family": "thinner and thicker dipole layers between amorphous silica and largely crystalline hafnia", "design": {"dopant": "Tm", "codopant": null, "share": 50, "cations": 4}, "added_cations_1e14_per_cm2": {"Tm": 3.63}, "method": "Learned potentials made this structure. NEP89 quenched the two films, and PET-MAD relaxed them, and then, with every mass set to 25 u, melted the middle of the stack at 5000 K, held it at 3200 K for 4.5 ps, cooled it to 1400 K in 9 ps and then to 100 K, and relaxed it. r²SCAN in our DFT code at 500 eV (PAW, Γ point, dipole correction) then relaxed it for up to 12 steps, towards 0.12 eV/Å. Atoms tagged 0 stayed where the potentials put them, and those tagged 2 moved as one body. The undoped stacks' and crystalline oxides' values were calculated beforehand in our DFT code, with the same PAW files. A threshold shift is the vacuum step of a blank, which is the same stack with a layer of HfO₂, less this stack's. The learned potential is poor for open 4f shells, so it melted Lu in place of Tm, and only the DFT relaxation tells the two apart. There Tm is trivalent, with its 4f electrons held in the core, so their levels are left out of the gap. The blank's layer has as many cations as this one. What HSE06 adds to the blank is taken from a blank with eight. No cell was tested for whether bonds still join the silica to the hafnia.", "check_against_measurements": "At this dose the method failed its check. With La, Al and Y, mean shifts from the blank were 0.165 V off, where predicting no shift gives 0.166, though the three came out in the measured order. From the stack with no layer, which wasn't the check's zero, they were 0.05 V off. The measured values were interpolated or scaled from other doses, and the other elements and quantities are unchecked at this one. No measured shift was compared for Tm.", "limits": "There is no silicon channel, gate metal or fixed charge, and the layer was put at the interface by hand. The potentials have no explicit long-range electrostatics. PET-MAD's energies favour large dipoles more than r²SCAN's do, so it probably exaggerates differences between layers. The slab's free faces can set its gap. The melt's height is fixed by an assumed volume for each oxide, which the added thickness mostly repeats.", "note": "This is one small glass. Its step scatters from glass to glass by 0.6 to 1.2 V, depending on the layer, so only the mean of many is a prediction. A state's shares are as our DFT code divides it among the atoms, and another division would give other shares.", "caution": "Some of these results are doubtful; see the notes after them.", "zero_of_the_shifts": "The blank only adds HfO₂ to HfO₂, which should shift nothing, yet its vacuum step lies 0.21 ± 0.05 V from that of the stack with no layer, for an unknown cause. So the zero of these shifts is unsure by about that much, and those from the blank were mostly more negative than the measured ones. This layer's mean shift is negative from the blank and positive from the stack with no layer, so the calculation doesn't show which way it moves a threshold.", "threshold_shift_of_all_cells_V": {"mean": -0.012, "standard_error": 0.068, "cells": 128, "mean_from_the_stack_with_no_layer": 0.201}, "r2SCAN": {"vacuum_step_hafnia_less_silica_eV": -1.586, "slab_gap_eV": 4.034, "highest_filled_state_shares": {"Si": 0.04, "O": 0.94, "Hf": 0.0, "Tm": 0.03}, "lowest_empty_state_shares": {"Si": 0.0, "O": 0.4, "Hf": 0.6, "Tm": 0.0}, "threshold_shift_V": -0.372, "largest_force_left_eV_per_angstrom": 0.092, "dopants": {"Tm": {"effective_coordination_number": 5.99, "oxygen_bond_angstrom": 2.239, "share_of_its_oxygens_on_Si": 0.57, "share_of_its_oxygens_on_Hf": 0.48}}, "Si_O_Si_bridges": 42, "oxygens_on_one_Si": 12, "O_O_bonds": 0}, "structure_from_the_learned_potentials": {"cell_angstrom": [10.5, 10.5, 27.0], "elements": "Si Si Si O Si O Si O O O O Si Si Si Si O O Si O Si Si O O Si O Si O O Si O O Si O Si O Si Si O Si Si Si O O O O O O O O Si O O O O Si O O O O O O O O O O O O O O O O O O Hf Hf O O O O O O O O O Hf O O O O O O O O Hf O O O Hf O Hf O O Hf O Hf Hf Hf O O O Hf O O Hf Hf O O Hf O O Hf Hf O O O Hf Hf O O Hf Hf O Hf O O O O Hf Hf O O Hf O O O Tm O O Tm O O O Tm Tm", "tags": "1011110001110111010111011010011010000100011100000101010010010000010101112111121121112221222121112212112211222222221122221121211112112121121212211111111111", "positions_angstrom": [[2.504, 8.898, 12.721], [4.583, 10.281, 5.948], [2.09, 4.072, 12.413], [2.742, 10.299, 11.971], [10.01, 8.346, 12.107], [7.408, 3.596, 9.882], [7.96, 3.932, 8.333], [3.571, 0.845, 5.19], [2.392, 4.998, 7.452], [7.234, 3.454, 16.249], [5.875, 6.946, 9.492], [7.173, 7.239, 10.446], [2.43, 1.911, 5.707], [2.291, 1.237, 11.314], [5.766, 3.217, 10.047], [2.827, 1.08, 9.779], [4.439, 0.126, 7.551], [10.406, 2.184, 12.951], [9.932, 1.533, 7.206], [7.202, 1.833, 12.554], [8.265, 10.201, 10.829], [4.904, 4.468, 10.392], [4.771, 2.489, 8.728], [3.345, 10.465, 15.082], [5.984, 2.601, 11.657], [3.667, 1.329, 8.352], [3.052, 6.89, 9.425], [2.744, 3.464, 5.278], [8.448, 7.494, 6.504], [7.585, 8.809, 10.321], [2.192, 8.61, 17.961], [3.612, 7.319, 6.235], [0.949, 8.477, 12.87], [7.721, 10.218, 5.766], [0.664, 5.128, 5.586], [2.115, 6.365, 8.283], [6.062, 6.389, 7.973], [6.49, 1.918, 14.01], [2.249, 4.91, 5.827], [8.604, 1.15, 8.06], [9.87, 1.815, 5.602], [2.942, 2.593, 12.076], [10.313, 7.874, 10.563], [8.433, 6.389, 9.798], [9.361, 3.34, 5.265], [0.924, 1.578, 5.137], [7.606, 2.42, 7.875], [9.434, 7.773, 7.782], [8.337, 8.736, 5.464], [9.836, 7.073, 9.222], [4.711, 6.505, 7.113], [3.419, 7.606, 12.443], [7.852, 10.403, 7.379], [7.474, 1.587, 17.976], [9.651, 4.77, 6.008], [9.295, 4.494, 7.581], [0.578, 6.163, 8.806], [6.132, 10.405, 5.421], [3.072, 6.178, 5.178], [8.783, 2.301, 12.628], [4.128, 8.732, 5.648], [7.008, 7.414, 7.198], [8.808, 6.131, 5.674], [6.715, 4.896, 7.963], [2.352, 7.602, 7.244], [5.827, 8.21, 14.427], [8.712, 0.802, 5.023], [2.108, 5.047, 11.201], [2.51, 1.845, 7.334], [8.786, 0.665, 9.61], [6.59, 6.8, 11.887], [0.71, 1.461, 11.664], [8.838, 1.602, 21.904], [3.351, 6.841, 17.86], [3.317, 10.436, 17.941], [7.484, 8.505, 18.029], [7.168, 10.221, 16.241], [8.807, 3.353, 19.949], [2.035, 10.454, 16.085], [7.454, 5.168, 18.055], [1.153, 8.588, 21.977], [4.737, 8.617, 18.273], [10.092, 6.859, 16.328], [10.008, 5.14, 18.296], [4.962, 5.09, 20.434], [8.841, 8.594, 21.913], [8.805, 10.341, 19.957], [10.038, 10.244, 16.403], [6.082, 3.343, 20.137], [3.592, 1.594, 21.916], [8.81, 6.852, 19.948], [1.926, 3.405, 16.225], [0.837, 6.846, 20.148], [0.774, 5.081, 16.676], [2.202, 5.124, 18.084], [4.517, 10.138, 16.204], [3.593, 8.585, 21.904], [7.551, 6.843, 21.53], [9.949, 3.48, 16.346], [10.217, 5.098, 20.435], [7.356, 6.812, 16.034], [5.792, 5.375, 14.329], [7.546, 3.348, 21.53], [3.558, 6.824, 19.956], [8.627, 6.818, 17.812], [0.616, 1.722, 16.397], [10.218, 8.593, 20.447], [3.552, 10.347, 19.959], [3.553, 3.334, 19.95], [3.591, 5.081, 21.91], [10.218, 1.596, 20.442], [1.151, 1.596, 21.972], [1.148, 5.096, 21.968], [7.549, 10.345, 21.538], [7.13, 6.924, 13.836], [8.968, 7.519, 13.043], [0.83, 3.346, 20.151], [2.302, 10.341, 21.547], [6.402, 8.591, 21.961], [0.831, 10.343, 20.164], [3.358, 3.315, 17.735], [6.041, 5.037, 16.53], [6.396, 5.094, 21.959], [3.716, 1.325, 14.41], [8.838, 5.102, 21.9], [8.548, 10.36, 17.802], [6.059, 8.566, 16.545], [9.959, 1.621, 18.196], [4.654, 3.456, 16.092], [2.301, 6.838, 21.54], [0.678, 8.579, 16.646], [2.146, 1.595, 17.96], [4.961, 1.595, 20.44], [10.018, 8.534, 18.3], [6.399, 1.601, 21.963], [4.674, 1.569, 18.18], [2.12, 6.767, 16.028], [4.969, 8.589, 20.437], [8.548, 3.341, 17.82], [6.077, 10.344, 20.153], [0.232, 1.529, 14.386], [2.302, 3.342, 21.538], [6.083, 6.84, 20.139], [4.727, 5.036, 18.227], [7.166, 0.42, 11.759], [4.639, 3.091, 13.706], [3.128, 4.712, 13.567], [0.616, 3.678, 12.984], [6.113, 1.615, 16.291], [3.053, 9.1, 14.27], [9.464, 9.855, 11.857], [4.728, 6.826, 16.39], [3.816, 6.68, 14.43], [3.927, 6.121, 10.969]]}, "structure_after_r2SCAN": {"cell_angstrom": [10.5, 10.5, 27.0], "elements": "Si Si Si O Si O Si O O O O Si Si Si Si O O Si O Si Si O O Si O Si O O Si O O Si O Si O Si Si O Si Si Si O O O O O O O O Si O O O O Si O O O O O O O O O O O O O O O O O O Hf Hf O O O O O O O O O Hf O O O O O O O O Hf O O O Hf O Hf O O Hf O Hf Hf Hf O O O Hf O O Hf Hf O O Hf O O Hf Hf O O O Hf Hf O O Hf Hf O Hf O O O O Hf Hf O O Hf O O O Tm O O Tm O O O Tm Tm", "tags": "1011110001110111010111011010011010000100011100000101010010010000010101112111121121112221222121112212112211222222221122221121211112112121121212211111111111", "positions_angstrom": [[2.684, 8.793, 12.579], [4.583, 10.281, 5.948], [2.218, 3.998, 12.227], [2.788, 10.222, 11.874], [10.236, 8.239, 11.992], [7.406, 3.641, 9.875], [7.96, 3.932, 8.333], [3.571, 0.845, 5.19], [2.392, 4.998, 7.452], [7.583, 3.381, 15.983], [5.893, 6.876, 9.505], [7.261, 7.161, 10.388], [2.43, 1.911, 5.707], [2.359, 1.16, 11.234], [5.829, 3.057, 10.062], [2.878, 0.974, 9.722], [4.439, 0.126, 7.551], [10.545, 2.154, 12.76], [9.932, 1.533, 7.206], [7.42, 1.62, 12.419], [8.444, 10.062, 10.791], [5.021, 4.12, 10.934], [4.771, 2.489, 8.728], [3.704, 10.416, 14.792], [6.187, 2.075, 11.374], [3.667, 1.329, 8.352], [3.075, 6.857, 9.416], [2.744, 3.464, 5.278], [8.448, 7.494, 6.504], [7.728, 8.707, 10.233], [2.57, 8.543, 17.619], [3.612, 7.319, 6.235], [1.15, 8.324, 12.808], [7.721, 10.218, 5.766], [0.664, 5.128, 5.586], [2.115, 6.365, 8.283], [6.062, 6.389, 7.973], [6.728, 1.955, 13.821], [2.249, 4.91, 5.827], [8.604, 1.15, 8.06], [9.87, 1.815, 5.602], [3.021, 2.492, 11.983], [10.477, 7.709, 10.478], [8.486, 6.293, 9.727], [9.361, 3.34, 5.265], [0.924, 1.578, 5.137], [7.606, 2.42, 7.875], [9.434, 7.773, 7.782], [8.337, 8.736, 5.464], [9.872, 6.995, 9.157], [4.711, 6.505, 7.113], [3.598, 7.529, 12.228], [7.852, 10.403, 7.379], [7.858, 1.497, 17.675], [9.651, 4.77, 6.008], [9.295, 4.494, 7.581], [0.578, 6.079, 8.697], [6.132, 10.405, 5.421], [3.072, 6.178, 5.178], [8.942, 2.235, 12.394], [4.128, 8.732, 5.648], [7.008, 7.414, 7.198], [8.808, 6.131, 5.674], [6.715, 4.896, 7.963], [2.352, 7.602, 7.244], [6.097, 8.101, 14.209], [8.712, 0.802, 5.023], [2.221, 4.874, 10.937], [2.51, 1.845, 7.334], [8.763, 0.655, 9.614], [6.699, 6.672, 11.797], [0.787, 1.447, 11.456], [9.248, 1.512, 21.594], [3.691, 6.763, 17.582], [3.67, 10.376, 17.648], [7.869, 8.417, 17.744], [7.522, 10.131, 15.949], [9.217, 3.263, 19.64], [2.395, 10.464, 15.787], [7.824, 5.08, 17.79], [1.563, 8.498, 21.668], [5.115, 8.55, 17.987], [10.439, 6.765, 16.01], [10.394, 5.058, 17.992], [5.372, 5.0, 20.124], [9.251, 8.504, 21.604], [9.215, 10.251, 19.648], [10.399, 10.131, 16.098], [6.492, 3.254, 19.828], [4.002, 1.505, 21.606], [9.22, 6.762, 19.638], [2.27, 3.293, 15.937], [1.247, 6.757, 19.838], [1.133, 4.986, 16.362], [2.566, 5.035, 17.775], [4.867, 10.072, 15.914], [4.003, 8.495, 21.594], [7.961, 6.753, 21.22], [10.295, 3.405, 16.05], [10.628, 5.008, 20.125], [7.679, 6.706, 15.79], [6.024, 5.262, 14.11], [7.956, 3.258, 21.22], [3.968, 6.734, 19.646], [8.998, 6.721, 17.517], [0.961, 1.639, 16.118], [10.628, 8.503, 20.137], [3.962, 10.257, 19.649], [3.963, 3.245, 19.64], [4.001, 4.991, 21.6], [10.628, 1.506, 20.132], [1.561, 1.506, 21.662], [1.558, 5.006, 21.658], [7.959, 10.255, 21.228], [7.394, 6.793, 13.68], [9.169, 7.437, 12.893], [1.24, 3.256, 19.842], [2.712, 10.252, 21.238], [6.812, 8.501, 21.652], [1.241, 10.253, 19.854], [3.707, 3.228, 17.45], [6.366, 4.928, 16.28], [6.807, 5.004, 21.649], [4.093, 1.243, 14.074], [9.248, 5.012, 21.591], [8.916, 10.269, 17.493], [6.406, 8.494, 16.292], [10.339, 1.526, 17.894], [4.978, 3.377, 15.83], [2.711, 6.748, 21.231], [1.034, 8.48, 16.324], [2.504, 1.519, 17.717], [5.371, 1.505, 20.13], [10.416, 8.425, 17.993], [6.809, 1.511, 21.653], [5.047, 1.481, 17.885], [2.471, 6.673, 15.742], [5.379, 8.499, 20.127], [8.909, 3.26, 17.522], [6.487, 10.255, 19.844], [0.424, 1.446, 14.146], [2.712, 3.252, 21.229], [6.493, 6.75, 19.829], [5.094, 4.935, 17.96], [7.464, 0.076, 11.962], [4.902, 3.1, 13.291], [3.302, 4.709, 13.293], [0.742, 3.658, 12.831], [6.438, 1.542, 16.012], [3.357, 8.996, 14.074], [9.776, 9.75, 11.648], [5.073, 6.739, 16.159], [4.126, 6.623, 14.207], [4.056, 5.975, 10.867]]}, "notes_on_the_results": {"known_limit": "Where our DFT code holds a lanthanide's 4f shell in the core, it uses pslibrary's PAW files with an added f projector. That projector was set by agreement with VASP, so a repeat in VASP isn't wholly independent. "}, "run_times": ["melt and quench of 2 cells with the learned potential PET-MAD, 64 runs (154 atoms): 1,906 to 5,126 s each on 4 vCPUs (AMD EPYC, Intel Xeon).", "r²SCAN relaxation in our DFT code, 128 runs (154 atoms): 114 to 823 s each on 16 vCPUs (AMD EPYC, Intel Xeon).", "HSE06 single point in our DFT code, 4 runs (154 atoms): 477 to 564 s each on 16 vCPUs (AMD EPYC)."]}